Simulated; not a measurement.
{"material": "amorphous SiO₂/largely crystalline HfO₂ with an oxide layer of 50% Na and 50% Ti", "family": "dipole layers between amorphous silica and largely crystalline hafnia", "design": {"dopant": "Ti", "codopant": "Na", "share": 50}, "added_cations_1e14_per_cm2": {"Na": 3.63, "Ti": 3.63}, "method": "Learned potentials made this structure. NEP89 quenched the two films, and PET-MAD relaxed them, and then, with every mass set to 25 u, melted the middle of the stack at 5000 K, held it at 3200 K for 4.5 ps, cooled it to 1400 K in 9 ps and then to 100 K, and relaxed it. r²SCAN at 500 eV (PAW, Γ point, dipole correction) then relaxed it for up to 12 steps, towards 0.12 eV/Å. Atoms tagged 0 stayed where the potentials put them, and those tagged 2 moved as one body. The undoped stacks' and crystalline oxides' values were calculated beforehand in the DFT code, with the same PAW files. A threshold shift is the vacuum step of a blank, which is the same stack with a layer of HfO₂, less this stack's.", "check_against_measurements": "This method missed its check: for six elements, differences between mean shifts were 0.32 V off, where 0.25 was allowed and predicting no change gives 0.44. That supports a large change's direction, and not its size. The other quantities are unchecked. No measured shift was compared for Na. Measured with Ti alone, in other stacks: about +0.25 V for 1 nm of its oxide (Maeng et al., Applied Physics Letters 96, 082905, 2010).", "limits": "There is no silicon channel, gate metal or fixed charge, and the layer was put at the interface by hand. The potentials have no explicit long-range electrostatics. PET-MAD's energies favour large dipoles more than r²SCAN's do, so it probably exaggerates differences between layers. The slab's free faces can set its gap. The melt's height is fixed by an assumed volume for each oxide, which the added thickness mostly repeats.", "note": "This is one small glass. Its step scatters from glass to glass by 0.6 to 1.2 V, depending on the layer, so only the mean of many is a prediction. A state's shares are as the DFT code divides it among the atoms, and another division would give other shares.", "zero_of_the_shifts": "The blank only adds HfO₂ to HfO₂, which should shift nothing, yet its vacuum step lies 0.26 ± 0.05 V from that of the stack with no layer, for an unknown cause. So the zero of these shifts is unsure by about that much, and those from the blank were mostly more negative than the measured ones.", "threshold_shift_of_all_cells_V": {"mean": -0.97, "standard_error": 0.075, "cells": 127, "mean_from_the_stack_with_no_layer": -0.704}, "r2SCAN": {"vacuum_step_hafnia_less_silica_eV": -0.201, "slab_gap_eV": 3.204, "highest_filled_state_shares": {"O": 0.94, "Si": 0.03, "Hf": 0.01, "Ti": 0.0, "Na": 0.02}, "lowest_empty_state_shares": {"O": 0.19, "Si": 0.01, "Hf": 0.02, "Ti": 0.78, "Na": 0.0}, "threshold_shift_V": -1.576, "largest_force_left_eV_per_angstrom": 0.21, "dopants": {"Na": {"effective_coordination_number": 3.79, "oxygen_bond_angstrom": 2.397, "share_of_its_oxygens_on_Si": 0.79, "share_of_its_oxygens_on_Hf": 0.36}, "Ti": {"effective_coordination_number": 4.78, "oxygen_bond_angstrom": 1.892, "share_of_its_oxygens_on_Si": 0.37, "share_of_its_oxygens_on_Hf": 0.74}}, "Si_O_Si_bridges": 40, "oxygens_on_one_Si": 16, "O_O_bonds": 0}, "structure_from_the_learned_potentials": {"cell_angstrom": [10.5, 10.5, 29.0], "elements": "O O Si O Si Si Si O O O O Si O O O O O O O Si O Si O Si O Si Si O O Si O Si O O O O O Si O O Si O Si Si O O Si O O O O Si Si O O O Si O Si O O O O O O O O Si O Si Si O O O O O Hf O O Hf Hf Hf O O Hf O O O O O Hf O O Hf Hf Hf Hf O O O O O Hf O Hf O O O Hf O O O O O O O Hf Hf Hf Hf Hf O Hf Hf O O O O O O Hf O O Hf O O O Hf O O Hf O O O O O O O O O Ti Ti O Na Na O Na Ti O Ti Na O", "tags": "101011100100100101101010100100100100001110111010000001001110011101100010112121111111211222211212121111211221211222221111112121111111211112211111111111111111111111", "positions_angstrom": [[3.417, 1.208, 10.1], [4.858, 1.587, 7.737], [5.012, 6.907, 9.604], [4.294, 5.002, 6.816], [0.85, 3.683, 11.476], [2.39, 0.855, 11.48], [10.261, 9.4, 16.102], [9.667, 4.363, 6.22], [8.791, 8.791, 8.363], [1.972, 4.845, 11.319], [9.619, 6.216, 7.883], [8.195, 3.984, 6.841], [4.261, 5.927, 10.582], [8.882, 0.385, 5.269], [7.023, 5.058, 6.485], [10.246, 3.867, 10.301], [2.601, 3.229, 6.004], [1.71, 9.964, 11.181], [7.935, 2.648, 10.776], [2.325, 1.642, 6.105], [0.122, 1.938, 14.623], [7.65, 1.052, 6.114], [8.773, 0.822, 12.495], [9.894, 7.629, 8.62], [4.978, 9.49, 17.562], [5.708, 5.776, 7.072], [1.197, 8.036, 6.344], [2.236, 3.161, 14.444], [0.794, 8.129, 7.941], [0.125, 5.529, 6.789], [5.548, 8.272, 10.253], [8.999, 10.402, 8.369], [2.305, 1.253, 7.708], [3.366, 6.51, 12.906], [0.942, 1.291, 5.362], [7.701, 0.554, 7.666], [5.988, 5.991, 8.66], [3.509, 1.893, 8.615], [5.677, 9.297, 12.728], [7.722, 8.038, 11.443], [3.453, 5.301, 11.813], [0.524, 9.231, 5.491], [6.463, 9.06, 11.347], [3.153, 6.531, 14.528], [0.106, 3.911, 12.925], [8.339, 3.732, 8.437], [0.645, 3.513, 14.412], [3.242, 3.494, 8.624], [4.696, 9.592, 7.181], [5.389, 7.23, 6.411], [7.774, 2.646, 6.062], [4.857, 0.524, 6.479], [4.173, 8.086, 7.088], [8.155, 5.371, 10.678], [3.883, 7.493, 8.582], [3.593, 0.827, 5.496], [8.642, 3.936, 10.032], [7.784, 9.767, 19.201], [8.79, 6.788, 11.34], [1.544, 5.079, 7.449], [6.196, 0.616, 5.581], [1.43, 2.192, 11.436], [8.093, 1.155, 17.158], [9.932, 7.325, 10.22], [0.556, 6.672, 5.723], [9.229, 0.527, 9.835], [2.453, 9.7, 17.496], [10.387, 0.167, 5.849], [2.803, 8.039, 6.228], [2.924, 4.26, 7.219], [8.191, 1.035, 10.998], [10.269, 0.291, 7.459], [5.174, 2.713, 20.475], [8.632, 0.891, 20.934], [6.222, 4.46, 21.908], [2.018, 6.471, 17.244], [1.947, 6.206, 22.884], [5.132, 6.197, 20.486], [3.84, 0.269, 15.482], [1.534, 6.267, 19.224], [3.693, 8.048, 17.185], [2.085, 1.078, 15.019], [6.494, 4.113, 17.645], [8.578, 8.009, 20.908], [9.632, 0.957, 22.662], [7.846, 6.156, 19.336], [3.278, 1.064, 19.141], [6.22, 0.959, 21.915], [8.418, 2.707, 23.009], [3.276, 7.958, 22.846], [7.11, 6.212, 21.289], [6.19, 4.125, 14.971], [10.132, 7.782, 15.916], [1.947, 9.703, 22.888], [4.212, 7.95, 21.009], [7.11, 2.708, 21.29], [4.516, 3.442, 14.27], [8.416, 6.201, 23.005], [7.948, 2.724, 19.403], [0.423, 7.948, 19.468], [5.721, 1.238, 17.765], [10.183, 2.771, 18.157], [9.634, 4.458, 22.65], [8.982, 9.978, 15.257], [6.645, 2.596, 16.434], [3.272, 0.955, 22.836], [0.195, 2.699, 21.946], [3.713, 7.884, 15.171], [7.11, 9.709, 21.293], [8.66, 4.488, 20.948], [2.639, 6.111, 20.997], [8.416, 9.703, 23.015], [0.194, 6.205, 21.949], [0.194, 9.703, 21.958], [6.22, 7.959, 21.916], [0.907, 4.452, 23.722], [4.183, 4.428, 20.974], [4.223, 0.978, 21.015], [4.634, 4.737, 17.269], [9.192, 4.398, 18.999], [1.684, 2.61, 18.919], [6.418, 10.304, 15.237], [9.632, 7.958, 22.658], [8.85, 7.807, 18.771], [3.274, 4.459, 22.834], [2.655, 9.725, 21.007], [10.166, 9.764, 17.709], [10.496, 4.504, 15.507], [0.648, 0.922, 19.564], [9.297, 6.581, 12.816], [6.899, 9.938, 17.196], [5.144, 9.703, 20.489], [0.907, 0.958, 23.731], [9.137, 1.106, 18.886], [8.017, 2.418, 14.812], [3.047, 7.867, 19.24], [3.34, 4.328, 18.831], [1.946, 2.704, 22.882], [0.906, 7.952, 23.73], [4.518, 2.73, 16.3], [1.567, 9.639, 19.214], [4.958, 6.598, 17.55], [7.766, 8.152, 17.146], [2.645, 2.746, 20.965], [1.534, 6.48, 14.631], [6.91, 0.04, 10.795], [0.704, 4.449, 19.62], [3.786, 5.231, 15.302], [2.172, 1.843, 17.001], [1.009, 9.94, 15.232], [5.11, 0.062, 14.036], [0.521, 6.212, 16.142], [5.455, 1.741, 13.675], [2.375, 9.447, 9.207], [8.195, 4.5, 13.66], [10.02, 6.037, 17.949], [8.095, 7.935, 14.457], [3.979, 0.809, 17.39], [4.275, 4.091, 12.418], [8.959, 1.086, 14.305], [1.02, 8.157, 12.518], [2.976, 0.801, 13.045]]}, "structure_after_r2SCAN": {"cell_angstrom": [10.5, 10.5, 29.0], "elements": "O O Si O Si Si Si O O O O Si O O O O O O O Si O Si O Si O Si Si O O Si O Si O O O O O Si O O Si O Si Si O O Si O O O O Si Si O O O Si O Si O O O O O O O O Si O Si Si O O O O O Hf O O Hf Hf Hf O O Hf O O O O O Hf O O Hf Hf Hf Hf O O O O O Hf O Hf O O O Hf O O O O O O O Hf Hf Hf Hf Hf O Hf Hf O O O O O O Hf O O Hf O O O Hf O O Hf O O O O O O O O O Ti Ti O Na Na O Na Ti O Ti Na O", "tags": "101011100100100101101010100100100100001110111010000001001110011101100010112121111111211222211212121111211221211222221111112121111111211112211111111111111111111111", "positions_angstrom": [[3.494, 1.148, 10.05], [4.858, 1.587, 7.737], [4.976, 6.841, 9.596], [4.294, 5.002, 6.816], [0.856, 3.544, 11.411], [2.457, 0.785, 11.376], [10.592, 9.206, 15.786], [9.667, 4.363, 6.22], [8.791, 8.791, 8.363], [1.936, 4.735, 11.262], [9.619, 6.216, 7.883], [8.195, 3.984, 6.841], [4.16, 5.699, 10.3], [8.882, 0.385, 5.269], [7.023, 5.058, 6.485], [10.248, 3.752, 10.249], [2.601, 3.229, 6.004], [1.775, 9.886, 11.124], [7.928, 2.579, 10.775], [2.325, 1.642, 6.105], [0.295, 1.672, 14.612], [7.65, 1.052, 6.114], [8.802, 0.74, 12.502], [9.894, 7.629, 8.62], [5.517, 9.375, 16.859], [5.708, 5.776, 7.072], [1.197, 8.036, 6.344], [2.388, 2.941, 14.264], [0.794, 8.129, 7.941], [0.125, 5.529, 6.789], [5.504, 8.142, 10.359], [8.999, 10.402, 8.369], [2.305, 1.253, 7.708], [3.574, 6.414, 12.6], [0.942, 1.291, 5.362], [7.701, 0.554, 7.666], [5.988, 5.991, 8.66], [3.509, 1.893, 8.615], [5.928, 9.143, 12.761], [7.82, 7.934, 11.29], [3.462, 5.134, 11.612], [0.524, 9.231, 5.491], [6.566, 8.934, 11.306], [3.354, 6.41, 14.204], [0.149, 3.676, 12.882], [8.339, 3.732, 8.437], [0.777, 3.234, 14.327], [3.242, 3.494, 8.624], [4.696, 9.592, 7.181], [5.389, 7.23, 6.411], [7.774, 2.646, 6.062], [4.857, 0.524, 6.479], [4.173, 8.086, 7.088], [8.204, 5.29, 10.682], [3.883, 7.493, 8.582], [3.593, 0.827, 5.496], [8.65, 3.854, 10.025], [8.3, 9.68, 18.768], [8.889, 6.704, 11.294], [1.544, 5.079, 7.449], [6.196, 0.616, 5.581], [1.453, 2.075, 11.28], [8.656, 1.09, 16.692], [10.018, 7.265, 10.193], [0.556, 6.672, 5.723], [9.253, 0.509, 9.835], [2.94, 9.605, 17.08], [10.387, 0.167, 5.849], [2.803, 8.039, 6.228], [2.924, 4.26, 7.219], [8.209, 0.968, 11.014], [10.269, 0.291, 7.459], [5.718, 2.555, 20.077], [9.182, 0.746, 20.521], [6.77, 4.302, 21.495], [2.486, 6.312, 16.877], [2.495, 6.048, 22.472], [5.687, 6.045, 20.063], [4.221, 0.218, 15.085], [2.063, 6.113, 18.87], [4.168, 7.945, 16.787], [2.312, 0.841, 14.822], [6.864, 4.022, 17.373], [9.118, 7.87, 20.477], [10.18, 0.799, 22.25], [8.37, 5.978, 18.949], [3.804, 0.892, 18.767], [6.768, 0.801, 21.502], [8.966, 2.549, 22.596], [3.825, 7.8, 22.433], [7.658, 6.054, 20.877], [6.237, 4.032, 14.813], [10.471, 7.589, 15.822], [2.495, 9.545, 22.475], [4.766, 7.79, 20.605], [7.659, 2.55, 20.877], [4.607, 3.236, 14.017], [8.964, 6.044, 22.592], [8.451, 2.563, 18.968], [0.966, 7.834, 19.065], [6.261, 1.037, 17.54], [10.734, 2.616, 17.818], [10.182, 4.3, 22.237], [9.194, 9.673, 15.09], [7.023, 2.481, 16.215], [3.821, 0.797, 22.423], [0.744, 2.541, 21.533], [3.949, 7.749, 14.818], [7.659, 9.551, 20.88], [9.181, 4.303, 20.555], [3.206, 5.988, 20.6], [8.964, 9.545, 22.603], [0.743, 6.047, 21.536], [0.742, 9.545, 21.545], [6.768, 7.801, 21.504], [1.455, 4.294, 23.31], [4.738, 4.276, 20.558], [4.788, 0.815, 20.618], [5.086, 4.677, 16.812], [9.732, 4.219, 18.634], [2.212, 2.479, 18.585], [6.984, 10.818, 14.912], [10.18, 7.8, 22.245], [9.368, 7.619, 18.365], [3.823, 4.301, 22.422], [3.224, 9.562, 20.608], [10.637, 9.708, 17.348], [10.821, 4.318, 15.431], [1.18, 0.769, 19.224], [9.375, 6.471, 12.768], [7.466, 9.83, 16.822], [5.706, 9.535, 20.05], [1.455, 0.8, 23.319], [9.702, 0.952, 18.484], [8.36, 2.604, 14.609], [3.59, 7.738, 18.817], [3.822, 4.237, 18.446], [2.494, 2.546, 22.47], [1.454, 7.794, 23.317], [4.903, 2.467, 16.08], [2.111, 9.512, 18.848], [5.475, 6.514, 17.037], [8.109, 7.952, 16.869], [3.206, 2.587, 20.567], [1.73, 6.394, 14.289], [6.955, -0.067, 10.761], [1.231, 4.298, 19.291], [3.95, 5.075, 14.937], [2.586, 1.674, 16.707], [1.282, 9.637, 14.794], [5.518, 0.154, 13.774], [0.93, 6.026, 15.891], [5.7, 1.759, 13.125], [2.418, 9.333, 9.195], [8.212, 4.38, 13.281], [10.548, 5.888, 17.694], [8.406, 7.479, 14.567], [4.5, 0.688, 17.03], [4.291, 3.921, 12.2], [8.934, 0.988, 14.344], [1.166, 8.257, 12.653], [3.14, 0.793, 12.863]]}, "run_times": ["melt and quench of 2 cells with the learned potential PET-MAD, 64 runs (162 atoms): 1,758 to 5,861 s each on 4 vCPUs (AMD EPYC, Intel Xeon).", "r²SCAN relaxation, 127 runs (162 atoms): 90 to 885 s each on 16 vCPUs (AMD EPYC, Intel Xeon).", "HSE06 single point, 4 runs (162 atoms): 445 to 780 s each on 16 vCPUs (AMD EPYC, Intel Xeon)."]}